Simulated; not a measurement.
{"formula": "MnVO4", "space_group": "C2/m", "property": "magnetic ordering temperature, exchange couplings and magnons", "method": {"name": "r²SCAN+U (U = 1.7 eV on Mn and 1 eV on V) fit to collinear orders' energies, with a classical Monte Carlo", "program": "The DFT code and UppASD 6.0.2", "known_error": "On oxides and fluorides with a U it was mostly too low, and came within a quarter of the measured ordering temperature for 7 of 9 in our first test but only 1 of 11 in a second, where it gave 0.1 to 2 times the measured one, and it was far too high for a ferromagnetic iodide."}, "notes": ["The couplings are from the energies of collinear orders, with the relaxed crystal held. 19 runs were made, in cells of up to 24 atoms. The k-meshes have 36 to 72 points.", "The magnons are from linear spin-wave theory without anisotropy.", "The Curie–Weiss temperature is much rougher than an ordering temperature, and can have the wrong sign where couplings compete.", "A coupling's neighbours are the number of such pairs that an atom of its first site has, on average.", "With the same couplings, quantum spins S would have mean-field and Curie–Weiss temperatures (S + 1)/S times as large as these classical ones.", "With a U the couplings and magnons may still be too strong. Classical spins order too low, which can hide that in the temperature.", "The remaining notes are on the crystal's structure and ground state.", "In our tests on oxides, the gap in r²SCAN with a U missed measured ones by 0.5 eV on average, and was about as often too wide as too narrow.", "r²SCAN+U can choose the wrong magnetic order, or give one to a crystal that really has none."], "caution": "Some of these results are doubtful; see the notes after them.", "values": {"neel_temperature_K": 46, "mean_field_temperature_K": 86, "curie_weiss_temperature_K": 64, "model_keeps_the_order": true, "magnon_bandwidth_meV": 21, "fastest_magnon_speed_km_per_s": 2.0, "slowest_magnon_speed_km_per_s": 0.52, "mean_spins_with_what_they_induce_μB": {"Mn": 4.0}, "chief_couplings": [{"pair": "Mn–Mn", "distance_Å": 3.25, "neighbours": 2, "spins": "opposed", "J_meV": -0.9}, {"pair": "Mn–Mn", "distance_Å": 3.69, "neighbours": 2, "spins": "parallel", "J_meV": 8.2}, {"pair": "Mn–Mn", "distance_Å": 4.96, "neighbours": 2, "spins": "parallel", "J_meV": -0.07}, {"pair": "Mn–Mn", "distance_Å": 5.37, "neighbours": 1, "spins": "parallel", "J_meV": 3.0}, {"pair": "Mn–Mn", "distance_Å": 6.12, "neighbours": 1, "spins": "opposed", "J_meV": -0.6}, {"pair": "Mn–Mn", "distance_Å": 6.52, "neighbours": 2, "spins": "parallel", "J_meV": 0.06}, {"pair": "Mn–Mn", "distance_Å": 6.96, "neighbours": 2, "spins": "opposed", "J_meV": -0.2}]}, "structure": {"cell": {"a": 11.567, "b": 3.694, "c": 6.96, "beta": 106.25}, "sites": [["Mn", "4i", 0.2046, 0, 0.3011], ["V", "4i", 0.1021, 0, 0.7422], ["O", "4i", 0.0507, 0, 0.3485], ["O", "4i", 0.1324, 0, 0.9835], ["O", "4i", 0.2596, 0, 0.6657], ["O", "4i", 0.3696, 0, 0.3002]], "relaxed_in": "r²SCAN+U (U = 1.7 eV on Mn and 1 eV on V)", "starting_structure": "a calculated one from the Alexandria database"}, "ground_state": {"method": "r²SCAN+U", "program": "dft", "energy_above_hull_meV_per_atom": 18, "magnetic_order": "antiferromagnetic"}, "notes_on_the_results": {"notes": ["They are fitted to E = −Σ J e·e over pairs of unit vectors, so a positive J favours parallel spins. There are 9 couplings, out to 7.0 Å, which take in those of longer bonds. Of the couplings, 2 are too small to tell from none, and taken as none. The fit has no separate term for one bond within that reach, at 6.15 Å, so its coupling is either missing or taken in by others. The fit misses the energies by 0.06 meV per spin, where those energies span 21 meV per spin.", "All of one atom's couplings add up to: Mn +22.2 meV. In such a sum each counts as positive where it favours this order. In the model, parallel spins lie 2.9 meV per spin above this order, with the structure held.", "In the model this order is stable against every small turn, so no spiral, canting or other order lies lower.", "The remaining notes are on the crystal's structure and ground state.", "Another structure of this formula, one from the Materials Project in space group Imma, lies 13 meV per atom below the crystal."]}, "run_times": {"this_property": ["r²SCAN+U single point, 12 runs (spin-polarised): from 14 s (12 atoms, 72 k-points) to 76 s (24 atoms, 36 k-points) on 4 vCPUs (Intel Xeon), summing to 7.2 min.", "r²SCAN+U single point, 7 runs (24 atoms, 36 k-points, spin-polarised): 6 to 24 s each on 16 vCPUs, summing to 98 s.", "UppASD, classical Heisenberg Monte Carlo temperature scan with the model's ground state and spin waves (4 spins and 24 couplings per cell, supercells of some thousands of spins): 15 s on 16 vCPUs (AMD EPYC).", "Together these used 59 vCPU-minutes."]}}